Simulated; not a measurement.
{"material": "amorphous Zr₀.₉Al₀.₁O₁.₉₅ on Si", "family": "amorphous insulators on silicon, germanium and other cubic channels", "design": {"channel": "Si", "host": "Zr", "guest": "Al", "share": 0.1, "nitrogen": 0}, "what": "one cell of amorphous Zr₀.₉Al₀.₁O₁.₉₅", "formula": "Al4Zr31O68", "method": "Quenched from the melt with the learned potential PET-MAD, which also gave the vibrations, and relaxed with its cell in r²SCAN (our DFT code). The gap with vibrations is from one snapshot, so its difference from the gap at rest is noisy. A gap is at Γ. It passes over one filled level for every 20 anions, and up to as many empty ones that are spread over fewer than ten atoms. The optical permittivity is from r²SCAN in VASP.", "check_against_measurements": {"summary": "This method failed its check, against internal photoemission from one group on 12 channels and photoemission from seven groups on silicon. Between channels, a change in the insulator's conduction edge over the channel's valence edge was 0.68 eV off (root mean square), where 0.5 was allowed and predicting no change gives 0.70. A change of insulator was 0.69 eV off for electrons, against 0.64, and 0.87 for holes, against 0.92. Without silica, both were about twice as far off as predicting no change. Against internal photoemission, the conduction edges of insulators other than silica lay 0.5 eV too low on silicon, on average, and 0.5 eV too high on germanium. Barriers for holes were 0.7 eV too high on average, and Al₂O₃'s and HfO₂'s on silicon 0.9 to 2.3 eV too high. Nine of the alloy channels weren't compared, SiGe among them. The channel's gap, which the barrier for electrons subtracts, is unchecked, as are the density, the permittivity and the bonds.", "properties": {}}, "caveats": ["By our own rule, a cell is partly crystallised if its cations' strongest Bragg peak is over half a perfect crystal's. Glassy ones have 0.15 to 0.4 of it, and some lie between.", "The hybrid's gaps of these glasses can miss those of real films by about 2 eV either way. Silica's is 9.9 eV against a measured 8.9 (Afanas'ev and Stesmans, 2000)."], "quench_ps": 14.1, "partly_crystallised": false, "density_g_cm3": 5.002, "optical_permittivity_zz": 4.272, "gap_ev": {"r2scan": 4.23, "hse06": 5.308, "dielectric_dependent_pbe0": 5.923, "dielectric_dependent_pbe0_with_vibrations": 5.765}, "cations": {"Al": {"anions_around": 5.0, "median_bond_angstrom": 1.843}, "Zr": {"anions_around": 6.774, "median_bond_angstrom": 2.142}}, "largest_force_left_ev_angstrom": 0.037, "structure_from_learned_potential": {"lattice_angstrom": [[11.002, 0.0, 0.0], [0.0, 11.002, 0.0], [0.0, 0.0, 11.002]], "sites_fractional": [["Al", 0.2956, 0.265, 0.4013], ["O", 0.3621, 0.3084, 0.556], ["Zr", 0.1856, 0.2829, 0.005], ["Zr", 0.3702, 0.9893, 0.3768], ["Zr", 0.5989, 0.2102, 0.2615], ["Zr", 0.5021, 0.1913, 0.9964], ["O", 0.6568, 0.9151, 0.8508], ["O", 0.3023, 0.9246, 0.2186], ["O", 0.5292, 0.3259, 0.1342], ["O", 0.7159, 0.0952, 0.6777], ["O", 0.2444, 0.8811, 0.4529], ["O", 0.3969, 0.8734, 0.708], ["Zr", 0.1172, 0.7599, 0.3539], ["O", 0.4024, 0.5545, 0.9817], ["Zr", 0.2265, 0.8558, 0.636], ["O", 0.8849, 0.3028, 0.0709], ["O", 0.3145, 0.8017, 0.966], ["Zr", 0.5263, 0.998, 0.7414], ["O", 0.9281, 0.0827, 0.3591], ["Zr", 0.922, 0.2471, 0.2445], ["Al", 0.7893, 0.6231, 0.7797], ["Zr", 0.3178, 0.515, 0.5232], ["O", 0.5994, 0.5702, 0.1053], ["O", 0.6598, 0.692, 0.4552], ["O", 0.7583, 0.1613, 0.1979], ["O", 0.3403, 0.41, 0.3334], ["Zr", 0.3277, 0.6606, 0.8547], ["O", 0.0586, 0.7646, 0.5364], ["O", 0.8858, 0.5505, 0.5256], ["O", 0.4838, 0.0316, 0.5452], ["O", 0.5378, 0.3854, 0.8491], ["Zr", 0.8618, 0.1297, 0.9886], ["O", 0.8919, 0.5536, 0.0522], ["O", 0.0801, 0.6345, 0.216], ["Zr", 0.9906, 0.3911, 0.4993], ["Zr", 0.8735, 0.9335, 0.2302], ["O", 0.4488, 0.0324, 0.909], ["O", 0.2648, 0.0971, 0.0633], ["O", 0.9258, 0.7533, 0.3458], ["Zr", 0.5308, 0.7, 0.6152], ["Zr", 0.0371, 0.6321, 0.666], ["O", 0.861, 0.7525, 0.6942], ["Zr", 0.1525, 0.0624, 0.1967], ["O", 0.5002, 0.6735, 0.8011], ["O", 0.5171, 0.8782, 0.3566], ["Zr", 0.158, 0.4652, 0.2651], ["O", 0.9682, 0.0805, 0.1399], ["O", 0.68, 0.5927, 0.6641], ["O", 0.4492, 0.6309, 0.2717], ["O", 0.9184, 0.0232, 0.8338], ["Zr", 0.8883, 0.6043, 0.2157], ["Zr", 0.4008, 0.9264, 0.0594], ["O", 0.5586, 0.8268, 0.0909], ["O", 0.439, 0.1753, 0.3714], ["O", 0.2078, 0.5988, 0.3964], ["O", 0.6748, 0.1791, 0.9352], ["O", 0.724, 0.6978, 0.9095], ["Zr", 0.8408, 0.1307, 0.5126], ["O", 0.2567, 0.4383, 0.1179], ["O", 0.7318, 0.5514, 0.3039], ["O", 0.227, 0.1197, 0.356], ["Zr", 0.3653, 0.3292, 0.7603], ["Zr", 0.5887, 0.5568, 0.9267], ["O", 0.51, 0.0849, 0.1454], ["O", 0.1031, 0.4233, 0.9285], ["O", 0.7776, 0.7597, 0.1597], ["O", 0.1456, 0.3388, 0.42], ["O", 0.8724, 0.2652, 0.8298], ["O", 0.1203, 0.4901, 0.6], ["Zr", 0.8015, 0.9322, 0.7379], ["O", 0.0612, 0.8977, 0.2353], ["Zr", 0.8285, 0.7748, 0.5005], ["Al", 0.7029, 0.8287, 0.0098], ["O", 0.9748, 0.2304, 0.6055], ["Zr", 0.6074, 0.712, 0.2557], ["O", 0.1106, 0.2605, 0.1856], ["Zr", 0.9255, 0.4253, 0.9326], ["O", 0.0513, 0.169, 0.9434], ["O", 0.3469, 0.6892, 0.5789], ["O", 0.7989, 0.9552, 0.052], ["Zr", 0.5388, 0.2218, 0.5346], ["O", 0.17, 0.7203, 0.7578], ["O", 0.6651, 0.1114, 0.4323], ["Zr", 0.4328, 0.4866, 0.1634], ["O", 0.8463, 0.2974, 0.4174], ["O", 0.2047, 0.2466, 0.7778], ["O", 0.3585, 0.2911, 0.9448], ["O", 0.5976, 0.3455, 0.3916], ["O", 0.6822, 0.3322, 0.6039], ["O", 0.9717, 0.4371, 0.295], ["O", 0.6405, 0.8671, 0.6047], ["Al", 0.6183, 0.9518, 0.4608], ["O", 0.3278, 0.4994, 0.7242], ["O", 0.5052, 0.5299, 0.5253], ["Zr", 0.6862, 0.4923, 0.4797], ["O", 0.5044, 0.1943, 0.7259], ["O", 0.143, 0.0023, 0.6915], ["O", 0.8754, 0.9509, 0.5647], ["Zr", 0.6918, 0.295, 0.7849], ["O", 0.7445, 0.4662, 0.8587], ["O", 0.9362, 0.5578, 0.7929], ["Zr", 0.0559, 0.147, 0.7597], ["O", 0.749, 0.8974, 0.3724]]}, "structure_after_r2scan": {"lattice_angstrom": [[11.202, 0.079, -0.117], [0.079, 10.736, -0.14], [-0.117, -0.14, 11.111]], "sites_fractional": [["Al", 0.2948, 0.2628, 0.4004], ["O", 0.3589, 0.3034, 0.5547], ["Zr", 0.1896, 0.2812, 0.0084], ["Zr", 0.3665, 0.9845, 0.3789], ["Zr", 0.5948, 0.2059, 0.2605], ["Zr", 0.5174, 0.2065, 0.9882], ["O", 0.6589, 0.9168, 0.8447], ["O", 0.3075, 0.9286, 0.2152], ["O", 0.5331, 0.3319, 0.1367], ["O", 0.7216, 0.1035, 0.6757], ["O", 0.2452, 0.8772, 0.454], ["O", 0.3971, 0.8751, 0.7092], ["Zr", 0.1134, 0.7591, 0.3623], ["O", 0.4069, 0.5575, 0.9826], ["Zr", 0.2253, 0.854, 0.6364], ["O", 0.8837, 0.3016, 0.0705], ["O", 0.3248, 0.8094, 0.9595], ["Zr", 0.5248, 0.9974, 0.7405], ["O", 0.9166, 0.0816, 0.3599], ["Zr", 0.9159, 0.2478, 0.2438], ["Al", 0.7879, 0.6211, 0.7792], ["Zr", 0.3146, 0.5103, 0.5262], ["O", 0.6022, 0.5733, 0.1084], ["O", 0.6461, 0.6864, 0.4545], ["O", 0.7545, 0.1661, 0.2006], ["O", 0.338, 0.4085, 0.3344], ["Zr", 0.3351, 0.6621, 0.8514], ["O", 0.0674, 0.7656, 0.545], ["O", 0.8875, 0.559, 0.5241], ["O", 0.4847, 0.0319, 0.544], ["O", 0.5463, 0.3728, 0.8679], ["Zr", 0.8687, 0.1252, 0.9855], ["O", 0.8874, 0.5554, 0.0533], ["O", 0.0767, 0.631, 0.221], ["Zr", 0.9933, 0.3952, 0.4973], ["Zr", 0.8747, 0.9315, 0.2327], ["O", 0.4536, 0.0424, 0.9061], ["O", 0.258, 0.0928, 0.0604], ["O", 0.9256, 0.7561, 0.3526], ["Zr", 0.5298, 0.6955, 0.6156], ["Zr", 0.0353, 0.6389, 0.6756], ["O", 0.8609, 0.7524, 0.6948], ["Zr", 0.1526, 0.0603, 0.1952], ["O", 0.5053, 0.6642, 0.7985], ["O", 0.5145, 0.8789, 0.3523], ["Zr", 0.159, 0.4606, 0.2653], ["O", 0.9682, 0.0806, 0.1434], ["O", 0.6869, 0.5956, 0.6553], ["O", 0.4546, 0.6372, 0.2716], ["O", 0.9203, 0.0186, 0.8297], ["Zr", 0.8886, 0.6036, 0.2182], ["Zr", 0.4043, 0.9396, 0.0569], ["O", 0.5637, 0.8345, 0.0884], ["O", 0.4362, 0.1714, 0.3675], ["O", 0.2067, 0.5972, 0.4005], ["O", 0.6862, 0.174, 0.9294], ["O", 0.723, 0.6971, 0.9098], ["Zr", 0.835, 0.1366, 0.5131], ["O", 0.2589, 0.4393, 0.1194], ["O", 0.7391, 0.5556, 0.3075], ["O", 0.224, 0.1175, 0.3571], ["Zr", 0.3601, 0.3202, 0.7624], ["Zr", 0.593, 0.5553, 0.9329], ["O", 0.5125, 0.0924, 0.1345], ["O", 0.0998, 0.4217, 0.935], ["O", 0.7799, 0.7605, 0.1595], ["O", 0.1491, 0.3417, 0.4228], ["O", 0.8767, 0.2635, 0.8267], ["O", 0.1167, 0.4939, 0.6042], ["Zr", 0.7984, 0.9339, 0.7329], ["O", 0.0612, 0.8969, 0.2404], ["Zr", 0.818, 0.762, 0.4993], ["Al", 0.7043, 0.8312, 0.01], ["O", 0.973, 0.2337, 0.6029], ["Zr", 0.6116, 0.7208, 0.2554], ["O", 0.1127, 0.2623, 0.1856], ["Zr", 0.9264, 0.4266, 0.9332], ["O", 0.0533, 0.1676, 0.944], ["O", 0.3452, 0.6858, 0.5869], ["O", 0.805, 0.9541, 0.0511], ["Zr", 0.5352, 0.2239, 0.5321], ["O", 0.1737, 0.7222, 0.7626], ["O", 0.6618, 0.1094, 0.431], ["Zr", 0.4323, 0.4932, 0.1626], ["O", 0.8413, 0.3052, 0.4189], ["O", 0.2017, 0.2455, 0.7739], ["O", 0.3576, 0.2871, 0.944], ["O", 0.5914, 0.3467, 0.3902], ["O", 0.6801, 0.3311, 0.6022], ["O", 0.9731, 0.4351, 0.2986], ["O", 0.6385, 0.8668, 0.6026], ["Al", 0.6162, 0.9488, 0.4588], ["O", 0.3277, 0.4933, 0.7277], ["O", 0.5011, 0.5228, 0.5315], ["Zr", 0.6841, 0.488, 0.4763], ["O", 0.5069, 0.1969, 0.7214], ["O", 0.1383, 0.0027, 0.6899], ["O", 0.8619, 0.9475, 0.5579], ["Zr", 0.6977, 0.2897, 0.7813], ["O", 0.7446, 0.467, 0.8515], ["O", 0.9355, 0.5581, 0.7956], ["Zr", 0.051, 0.15, 0.7602], ["O", 0.737, 0.8816, 0.3655]]}, "run_times": ["r²SCAN and HSE06 on the channel's crystal in our DFT code (8 atoms): 26 s on 16 vCPUs (Intel Xeon).", "melt, quench and vibrations of the glass with PET-MAD, 6 runs (103 atoms): 2,084 to 2,220 s each on 4 vCPUs (AMD EPYC).", "r²SCAN relaxation of the glass in our DFT code, 6 runs (103 atoms): 127 to 911 s each on 16 vCPUs (AMD EPYC, Intel Xeon).", "levels of the glass in our DFT code, once with HSE06 and twice with dielectric-dependent PBE0, 6 runs (103 atoms): 203 to 425 s each on 16 vCPUs (AMD EPYC, Intel Xeon).", "melt and quench of the insulator on the channel with PET-MAD, 10 runs (216 atoms): 634 to 1,511 s each on 16 vCPUs (AMD EPYC, Intel Xeon).", "r²SCAN relaxation of the stack in our DFT code, 10 runs (216 atoms): 93 to 169 s each on 16 vCPUs (AMD EPYC, Intel Xeon)."]}